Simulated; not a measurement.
{"formula": "Na2PmBiS4", "space_group": "P2/m", "property": "refractive index and optical absorption", "method": {"name": "r²SCAN by independent particles, moved to HSE06's gap, without excitons, local fields, phonons or spin–orbit coupling", "program": "Our DFT code (and our DFT code for the ground state's spin–orbit coupling)", "known_error": "We have no test with 4f electrons held in the core, and in our tests on 54 other crystals with direct gaps over 1.2 eV, it missed the refractive index measured below the gap by 3% on average."}, "notes": ["If p, d or f levels of Bi form a band edge, spin–orbit coupling mixes them, which can shrink the spread between polarisations. The 4f electrons of Pm are held in the core, so every transition from or to them is missing, and the real crystal can absorb light below these onsets.", "The onsets share the error of HSE06's gap. In our tests on 56 compounds of Tl, Pb or Bi, HSE06 without spin–orbit coupling missed the measured gap by 0.5 eV on average, and was usually too wide.", "Coordinates of k are in the reciprocal axes of the conventional cell.", "The remaining notes are on the crystal's structure and ground state.", "Pm is calculated as trivalent, with its 4f electrons held in the core, so their moment and levels are left out. Its PAW file is pslibrary's, regenerated with an added f projector that was set by agreement with VASP.", "Without spin–orbit coupling, the gap in r²SCAN of a compound of Pb, Bi or Po can be far wider than the real one, as it is in PbTe and Bi₂Te₃.", "With spin–orbit coupling a gap in r²SCAN is usually too narrow, so it needn't be nearer the real one than the gap without."], "structure": {"cell": {"a": 7.064, "b": 4.07, "c": 7.078, "beta": 109.37}, "sites": [["Na", "1a", 0, 0, 0], ["Na", "1e", 0.5, 0.5, 0], ["Pm", "1f", 0, 0.5, 0.5], ["Bi", "1g", 0.5, 0, 0.5], ["S", "2m", 0.2448, 0, 0.7348], ["S", "2n", 0.2535, 0.5, 0.2627]], "relaxed_in": "r²SCAN", "starting_structure": "a calculated one from the Alexandria database"}, "values": {"refractive_index_at_long_wavelengths": 2.54, "electronic_permittivity": 6.46, "refractive_index_at_589_nm": 2.75, "refractive_index_at_589_nm_by_polarisation": {"nearly perpendicular to the ab plane": 2.59, "at 4° from a": 2.81, "along b": 2.84}, "birefringence_at_long_wavelengths": 0.188, "birefringence_at_589_nm": 0.257, "abbe_number": 9.4, "onset_of_direct_absorption_at_1_per_μm_eV": 3.02, "onset_above_band_gap_eV": 0.38, "onset_of_direct_absorption_at_10_per_μm_eV": 3.62, "direct_absorption_at_589_nm_per_μm": 0, "efficiency_of_an_ideal_solar_cell_0.5_μm_thick_by_direct_absorption_percent": 4.2}, "ground_state": {"method": "r²SCAN", "program": "Our DFT code, and our DFT code for spin–orbit coupling", "energy_above_hull_meV_per_atom": 0, "magnetic_order_without_4f_moments": "none"}, "notes_on_the_results": {"notes": ["Every transition is moved up by 0.33 eV, which makes the least direct gap 2.86 eV, as in HSE06. The band gap in HSE06 is 2.64 eV, and without phonons nothing is absorbed between the two.", "The transition across r²SCAN's least direct gap, at the zone-boundary point k = (0.5, 0, 0), is allowed: its Kane energy 2|p|²/m is 1.30 eV, as a mean over polarisations.", "Some polarisation reaches 1 per μm at 2.88 eV, and at 3.31 eV all of them do, a spread of 0.43 eV. The first polarisation lies nearly perpendicular to the bc plane and the last along b, 90° apart.", "Up to 10 eV, the mean ε₂, smoothed by 0.1 eV, has peaks of 13 at 4.7 eV and 3.5 at 9.3 eV.", "The mean indices, the absorption, its onsets and the efficiency are from n and k averaged over the three principal polarisations, whose permittivities are the eigenvalues of the complex tensor. The electronic permittivity is the mean of those eigenvalues in the static limit, and so needn't be the mean index squared.", "Sunlight (AM1.5G) offers 4.6 mA/cm² above the band gap of 2.64 eV, of which a film 500 nm thick on a mirror, with no reflection at its front, absorbs 2.0 by direct transitions. With only the radiative loss of a perfect absorber with that gap, a film's efficiency would be 4.2%.", "Spin–orbit coupling, which is left out, narrows the least direct gap by an estimated 0.50 eV, and may move the onsets by as much. The Abbe number would be lower, with the edge so near to blue light. A solar cell's efficiency could be far from this one. That estimate is from r²SCAN's gaps with and without the coupling, in our DFT code.", "The remaining notes are on the crystal's structure and ground state.", "The earlier builds can't add it with PAW files that hold 4f electrons in the core. The two runs' gaps are 1.84 eV with the coupling and 2.34 eV without it, and the gap that is given adds that change to the ground state's own."]}, "run_times": {"this_property": ["Our DFT code, HSE06 single point with band energies (8 atoms, 54 k-points, bands at 8 k-points): 78 s on 16 vCPUs (Intel Xeon).", "Our DFT code, r²SCAN single point with independent-particle optics (8 atoms, 96 k-points, 24-point k-mesh for the optics, 75 bands, k·p interpolation between the k-points): 42 s on 4 vCPUs (Intel Xeon).", "Our DFT code, r²SCAN single point with independent-particle optics (8 atoms, 96 k-points, 1 k-point for the optics, 22 empty bands): 15 s on 4 vCPUs (Intel Xeon).", "Together these used 25 vCPU-minutes."]}}